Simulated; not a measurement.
{"formula": "AcBiPa2O8", "space_group": "Pmmm", "property": "electric field gradients and quadrupole couplings", "method": {"name": "r²SCAN", "program": "dft", "known_error": "In our tests on 74 crystals, 83 quadrupole couplings of various elements lay typically 10% from the measured ones, and within 25% four times in five, though small ones can be far off."}, "notes": ["The gradients are for atoms at rest. Vzz is the tensor's principal value of largest size. A coupling is the size of eQVzz/h, for the isotope's tabulated quadrupole moment Q (Stone, IAEA, INDC(NDS)-0833, 2021, and for Bi arXiv:2503.19488). A site's number counts its element's sites in the structure's order. The gradients are calculated with harder PAW data than usual, which can change the gradients at elements other than Bi by about a tenth.", "Spin–orbit coupling is left out, which can move the gradients at and beside Bi and Pa. In our tests it moved some heavy elements' by next to nothing, and Bi's in Bi₂Se₃ by over half.", "The remaining notes are on the crystal's structure and ground state.", "Few compounds of Pa have been made, so a missing competing phase is likelier than usual.", "Where empty 5f levels set the gap, that in r²SCAN can be far narrower than a hybrid functional's, and we haven't tested it against measurement."], "structure": {"cell": {"a": 3.882, "b": 5.687, "c": 7.724}, "sites": [["Bi", "1a", 0, 0, 0], ["Ac", "1c", 0, 0, 0.5], ["Pa", "2t", 0.5, 0.5, 0.2468], ["O", "2o", 0.5, 0.2696, 0], ["O", "2p", 0.5, 0.2805, 0.5], ["O", "4u", 0, 0.2759, 0.2431]], "relaxed_in": "r²SCAN", "starting_structure": "a calculated one from the Alexandria database"}, "values": {"sites": {"Bi": {"Vzz_1e21_V_per_m2": 3.36, "asymmetry": 0.26, "Vzz_axis": "along a", "isotope": "209Bi", "quadrupole_coupling_size_MHz": 34.3, "highest_NQR_line_MHz": 5.69}, "Ac": {"Vzz_1e21_V_per_m2": -28.5, "asymmetry": 0.04}, "Pa": {"Vzz_1e21_V_per_m2": 17.7, "asymmetry": 0.07}, "O1": {"Vzz_1e21_V_per_m2": 1.87, "asymmetry": 0.42, "isotope": "17O", "quadrupole_coupling_size_MHz": 1.16, "highest_NQR_line_MHz": 0.337}, "O2": {"Vzz_1e21_V_per_m2": 2.37, "asymmetry": 0.8, "isotope": "17O", "quadrupole_coupling_size_MHz": 1.47, "highest_NQR_line_MHz": 0.402}, "O3": {"Vzz_1e21_V_per_m2": -2.87, "asymmetry": 0.41, "isotope": "17O", "quadrupole_coupling_size_MHz": 1.78, "highest_NQR_line_MHz": 0.517}}}, "ground_state": {"method": "r²SCAN", "program": "dft", "energy_above_hull_meV_per_atom": 47, "magnetic_order": "none"}, "notes_on_the_results": {"notes": ["By Löwdin's projections, Bi's p orbital along the axis of Vzz holds 0.49 electrons, and the two across it 0.49 each on average. These counts move charge from anions to cations, so they compare only between sites with like neighbours, and to about 0.03 electron. In our tests an imbalance of under 0.2 electron followed the gradient poorly."]}, "run_times": {"this_property": ["r²SCAN single point with electric field gradients (12 atoms, 240 k-points, 800 eV cutoff): 2.0 min on 4 vCPUs (Intel Xeon).", "r²SCAN single point (12 atoms, 240 k-points): 45 s on 4 vCPUs (Intel Xeon).", "Together these used 11 vCPU-minutes."]}}